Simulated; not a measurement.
{"title": "H* + H* → H₂(g), at neighbouring atoms of two dimers in one row (Si–H and Si–H) on H-covered Si(001)-2×1, with one Sb atom as the first atom's partner in its dimer", "sort": "recombinative desorption", "process": "epitaxy on Si from the vapour, or its doping, pretreatment or contamination", "equation": "H* + H* → H₂(g)", "surface": "H-covered Si(001)-2×1, with one Sb atom as the first atom's partner in its dimer: rows of dimers, eight to a cell. Each dangling bond bears H, except on Sb. The site is neighbouring atoms of two dimers in one row (Si and Si), which each bear H. In the equation, * marks a group on the surface.", "series": [{"series": "recombinative desorption, as a guest atom changes (reaction: H* + H* → H₂(g); crystal: Si; face: (001)-2×1; cover of the other sites: H; at neighbouring atoms of two dimers in one row (Si–H and Si–H))", "what_changes": "a guest atom", "here": "with one Sb atom as the first atom's partner in its dimer"}, {"series": "recombinative desorption, as the cover of the other sites changes (reaction: H* + H* → H₂(g); crystal: Si; face: (001)-2×1; a guest atom: with one Sb atom as the first atom's partner in its dimer; at neighbouring atoms of two dimers in one row (Si–H and Si–H))", "what_changes": "the cover of the other sites", "here": "H"}, {"series": "recombinative desorption, as the reaction changes (crystal: Si; face: (001)-2×1; cover of the other sites: H; site: neighbouring atoms of two dimers in one row; a guest atom: with one Sb atom as the first atom's partner in its dimer)", "what_changes": "the reaction", "here": "H* + H* → H₂(g), at neighbouring atoms of two dimers in one row (Si–H and Si–H)"}, {"series": "recombinative desorption, as the crystal changes (reaction: H* + H* → H₂(g); face: (001)-2×1; cover of the other sites: H; site: neighbouring atoms of two dimers in one row; a guest atom: with one Sb atom as the first atom's partner in its dimer)", "what_changes": "the crystal", "here": "Si, at neighbouring atoms of two dimers in one row (Si–H and Si–H)"}], "method": {"slab": "The slab has 7 atomic layers, and was built at the bulk's r²SCAN+rVV10 lattice constants. Its lowest two layers are held, as is the underside's ending of H. The top's reconstruction and cover were chosen, and weren't tested against others. For this record DFT relaxed all but the 64 held atoms of the slab's 159 (Si₁₁₁SbH₄₇), in a periodic cell of 15.37 by 15.37 Å at 90° (2.36 nm²) that is 25 Å high.", "dft": "Plane-wave PAW DFT in our DFT code, with a cutoff of 510 eV (around which the plane waves fade out), the single k-point (0.25, 0.25), Gaussian smearing of 0.02 eV and a dipole correction. Each gas is one molecule in a box, at the same cutoff. Structures were converged on r²SCAN+rVV10's own forces, to 0.03 eV/Å unless a doubt says otherwise, by our optimiser, in which a learned potential only chooses the next point. Each energy is then a single point with a search for lower electronic states, magnetic ones included. The values in HSE06-D3(BJ), rev-vdW-DF2, RPBE and ωB97M-V are such single points on r²SCAN+rVV10's structures, and not those methods' own minima or saddles. RPBE has no dispersion term, so can put a state that dispersion binds, as it does a large adsorbed molecule, far too high.", "search": "Paths were searched with the potential PET-MAD (PET-MAD-S 1.6, learned from r²SCAN without spin), with D3(BJ) added. From 1 choice of reacting atoms it relaxed 95 poses with the bonds half made, tried to climb from 1 of them to saddles, and drove the bonds from 10 other starts, and found 11 paths, repeats included. One of the lowest paths was then tried in DFT. Each saddle has a negative curvature in DFT, and was followed down on both sides. A lower path, or another reaction altogether, may exist.", "zero_point_terms": "They are harmonic, from the vibrations of 10 atoms at and around the reacting bonds, with all the others held. Each is for r²SCAN+rVV10's own states, and needn't suit a method whose value is between others."}, "known_errors": ["This sort of step missed our check against measurements. Against 6 measured barriers to the desorption of H₂ from Si, Ge and diamond, and of HCl and HBr from Ge, with zero-point terms added and the lowest of our mechanisms for each, r²SCAN+rVV10 was off by 0.33 eV on average (15% of their mean size), and too high in 4. On the same structures the error was 0.34 eV (15%) in HSE06-D3(BJ), 0.43 eV (19%) in rev-vdW-DF2, 0.49 eV (21%) in RPBE. Of 8 differences over 0.3 eV between those cases, r²SCAN+rVV10 had the right sign in 8, and was off by 0.63 eV (39%) on average. Most of the references rest on desorption peaks with an assumed prefactor, and are uncertain by about 15%. The largest misses, on diamond, are each for one mechanism. ", "In 94 random steps of this kind, a second search with two to four times the tries found a path more than 0.1 eV lower, or one with no barrier, in 6, where barriers averaged 1.0 eV. Six slower ones hadn't ended, and neither search can find a mechanism that wasn't among its routes.", "On our structures, mostly of non-metals, VASP's single points repeated 133 of r²SCAN+rVV10's barriers to 0.008 eV on average (1% of their mean size), and 159 reaction energies to 0.012 eV (1%). A finer k-mesh moved such values by under 0.01 eV on average (under 1%), and by 0.17 eV at most.", "Energies are electronic ones, extrapolated to no smearing, with no zero-point, thermal or entropy terms and no spin–orbit coupling. They hold for this slab and coverage, and the slab's size wasn't varied for this case."], "reacting_bonds": {"site_and_mechanism": "the two groups join and leave", "bonds_to_form": ["H158–H159"], "bonds_to_break": ["Si11–H158", "Si15–H159"]}, "outcome": "One saddle was found on the path.", "values": [{"quantity": "barrier", "definition": "The energy of the saddle less that of the surface before the step.", "eV": {"r²SCAN+rVV10": 2.35, "HSE06-D3(BJ)": 2.32, "rev-vdW-DF2": 2.1, "RPBE": 2.14, "ωB97M-V": 2.86}, "agreement": "The slab's 4 methods with dispersion span 0.76 eV, or 32% of r²SCAN+rVV10's value.", "zero_point_term_to_add_eV": {"r²SCAN+rVV10": -0.1}}, {"quantity": "reverse barrier", "definition": "The energy of the saddle less that of the path's end.", "eV": {"r²SCAN+rVV10": 0.07, "HSE06-D3(BJ)": 0.06, "rev-vdW-DF2": -0.07, "RPBE": 0.03, "ωB97M-V": 0.18}, "agreement": "The slab's 4 methods with dispersion disagree on the sign, and span 0.25 eV.", "zero_point_term_to_add_eV": {"r²SCAN+rVV10": 0.02}}, {"quantity": "largest rise", "definition": "Each method's own largest rise from one state to a later one, between the reactants and the products, among the states that it calculated. In r²SCAN+rVV10 it's from the surface before the step to the saddle.", "eV": {"r²SCAN+rVV10": 2.35, "HSE06-D3(BJ)": 2.34, "rev-vdW-DF2": 2.25, "RPBE": 2.14, "ωB97M-V": 2.86}, "agreement": "The slab's 4 methods with dispersion span 0.61 eV, or 26% of r²SCAN+rVV10's value.", "zero_point_term_to_add_eV": {"r²SCAN+rVV10": -0.1}}, {"quantity": "reaction energy", "definition": "The energy of the products apart less that of the surface before the step. It's negative where the step releases energy. The surface after is the lowest of 3 relaxed forms.", "eV": {"r²SCAN+rVV10": 2.32, "HSE06-D3(BJ)": 2.34, "rev-vdW-DF2": 2.25, "RPBE": 2.1, "ωB97M-V": 2.73}, "agreement": "The slab's 4 methods with dispersion agree on the sign, and span 0.48 eV, or 21% of r²SCAN+rVV10's value. RPBE, without dispersion, has the same sign as r²SCAN+rVV10.", "zero_point_term_to_add_eV": {"r²SCAN+rVV10": -0.16}}, {"quantity": "reaction energy before anything leaves", "definition": "The energy of the path's end less that of the surface before the step.", "eV": {"r²SCAN+rVV10": 2.28, "HSE06-D3(BJ)": 2.26, "rev-vdW-DF2": 2.17, "RPBE": 2.12, "ωB97M-V": 2.68}, "agreement": "The slab's 4 methods with dispersion agree on the sign, and span 0.51 eV, or 22% of r²SCAN+rVV10's value. RPBE, without dispersion, has the same sign as r²SCAN+rVV10.", "zero_point_term_to_add_eV": {"r²SCAN+rVV10": -0.12}}, {"quantity": "desorption energy of what leaves", "definition": "The energy of the products apart less that of the path's end. It includes the surface's relaxation afterwards, and no barrier to it was searched for.", "eV": {"r²SCAN+rVV10": 0.04, "HSE06-D3(BJ)": 0.08, "rev-vdW-DF2": 0.08, "RPBE": -0.02, "ωB97M-V": 0.06}, "agreement": "The slab's 4 methods with dispersion agree on the sign, and span 0.04 eV.", "zero_point_term_to_add_eV": {"r²SCAN+rVV10": -0.04}}], "rate_constants": {"about": "log₁₀ of rates in s⁻¹ over one saddle at one site, by harmonic transition-state theory. Each takes its method's energies, and r²SCAN+rVV10's quantum vibrations of the atoms that the zero-point terms cover, with those under 50 cm⁻¹ raised to that. The spread is that of the methods with dispersion. It isn't the whole error, since tunnelling, other paths, anharmonic motion and the other atoms' entropy are left out. None is given where a barrier is too low for the theory, or from a molecule that the method binds by under 3kT. They haven't been checked against measurements, and aren't rates of growth or etching.", "tables": [{"of": "From the surface before the step over the saddle.", "rates": [{"celsius": 400, "log10_per_second": {"r²SCAN+rVV10": -3.2, "HSE06-D3(BJ)": -3.0, "rev-vdW-DF2": -1.3, "RPBE": -1.7, "ωB97M-V": -7.0}, "spread_in_decades": 5.7}, {"celsius": 600, "log10_per_second": {"r²SCAN+rVV10": 0.8, "HSE06-D3(BJ)": 0.9, "rev-vdW-DF2": 2.2, "RPBE": 2.0, "ωB97M-V": -2.2}, "spread_in_decades": 4.4}, {"celsius": 800, "log10_per_second": {"r²SCAN+rVV10": 3.3, "HSE06-D3(BJ)": 3.4, "rev-vdW-DF2": 4.5, "RPBE": 4.3, "ωB97M-V": 0.9}, "spread_in_decades": 3.6}, {"celsius": 1000, "log10_per_second": {"r²SCAN+rVV10": 5.0, "HSE06-D3(BJ)": 5.1, "rev-vdW-DF2": 6.0, "RPBE": 5.8, "ωB97M-V": 3.0}, "spread_in_decades": 3.0}]}]}, "states": {"about": "All of these are r²SCAN+rVV10's, unless a key names another method. An atom's number is its place in the cell, and a bonded neighbour is any atom within about 1.3 times the sum of the covalent radii, which at a saddle can be a mere contact. Energies count from the surface before the step, with any arriving gas far away. An imaginary wavenumber is from DFT's curvature along a direction that the optimiser's model gave, so its size is a lower limit. Stiff vibrations are the harmonic ones above 1300 cm⁻¹, of the atoms around the reacting bonds alone. Bader's charges are left out where their basins were doubtful, and on a slab with covalent bonds between like atoms, where their signs can mislead. Löwdin's are on another scale, and are too positive by the electrons that their orbitals miss, as their mean shows. Atoms' moments are Hirshfeld's. A slab's gap and edges are those of the whole thin slab at its k-points, surface states and underside included, so they aren't the material's own. Those points omit Γ, so they can overstate even the slab's gap, and serve only to compare states. Where a molecule has no bound empty level, its LUMO is a state of its box. The dipole is the whole cell's, and is positive where its positive end is on top.", "in_order": [{"state": "the surface before the step", "is": "a minimum", "energy_eV": 0.0, "lengths_Å": {"H158–H159": 3.85, "Si11–H158": 1.49, "Si15–H159": 1.49}, "stiff_vibrations_per_cm": [2153, 2154, 2160], "bonded_neighbours_Å": {"Si11": "H158 1.49, Si23 2.35, Si27 2.35, Sb12 2.66", "Si15": "H159 1.49, Si31 2.36, Si27 2.36, Si16 2.41", "H158": "Si11 1.49", "H159": "Si15 1.49"}, "loewdin_charges_e": {"Si11": 0.15, "Si15": 0.15, "H158": -0.05, "H159": -0.04, "mean of all atoms": 0.04}, "gap_eV": {"r²SCAN+rVV10": 1.99, "HSE06-D3(BJ)": 2.44}, "band_edges_from_the_vacuum_eV": {"r²SCAN+rVV10": {"highest_filled": -5.39, "lowest_empty": -3.41}, "HSE06-D3(BJ)": {"highest_filled": -5.64, "lowest_empty": -3.2}}, "dipole_e_Å": 0.18}, {"state": "the path's start", "is": "a minimum", "energy_eV": 0.0, "lengths_Å": {"H158–H159": 3.83, "Si11–H158": 1.49, "Si15–H159": 1.49}}, {"state": "the saddle", "is": "a saddle", "energy_eV": 2.35, "lengths_Å": {"H158–H159": 0.8, "Si11–H158": 2.27, "Si15–H159": 2.27}, "angles_deg": {"Si11–H158–H159": 129, "Si15–H159–H158": 132}, "imaginary_wavenumber_per_cm": 351, "stiff_vibrations_per_cm": [2154, 3088], "bonded_neighbours_Å": {"Si11": "Si27 2.33, Si23 2.36, Sb12 2.66", "Si15": "Si27 2.33, Si31 2.36, Si16 2.41", "H158": "H159 0.80", "H159": "H158 0.80"}, "loewdin_charges_e": {"Si11": 0.03, "Si15": 0.01, "H158": 0.01, "H159": 0.02, "mean of all atoms": 0.04}, "moments_muB": {"cell": 0.0, "Si11": 0.29, "Si15": -0.28}, "gap_eV": {"r²SCAN+rVV10": 1.25, "HSE06-D3(BJ)": 1.57}, "dipole_e_Å": 0.15}, {"state": "the path's end", "is": "a minimum", "energy_eV": 2.28, "lengths_Å": {"H158–H159": 0.75, "Si11–H158": 3.13, "Si15–H159": 3.05}, "stiff_vibrations_per_cm": [2155, 4324], "bonded_neighbours_Å": {"Si11": "Si23 2.34, Si27 2.34, Sb12 2.66", "Si15": "Si27 2.34, Si31 2.34, Si16 2.40", "H158": "H159 0.75", "H159": "H158 0.75"}, "loewdin_charges_e": {"Si11": 0.02, "Si15": 0.02, "H158": 0.03, "H159": 0.03, "mean of all atoms": 0.04}, "moments_muB": {"cell": 0.0, "Si11": 0.55, "Si15": -0.54}, "gap_eV": {"r²SCAN+rVV10": 1.24, "HSE06-D3(BJ)": 1.54}, "dipole_e_Å": 0.16}, {"state": "the surface after the step", "is": "a minimum", "stiff_vibrations_per_cm": [2157], "bonded_neighbours_Å": {"Si11": "Si23 2.34, Si27 2.34, Sb12 2.66", "Si15": "Si31 2.34, Si27 2.34, Si16 2.40"}, "loewdin_charges_e": {"Si11": 0.02, "Si15": 0.02, "mean of all atoms": 0.04}, "moments_muB": {"cell": 0.0, "Si11": 0.58, "Si15": -0.57}, "gap_eV": {"r²SCAN+rVV10": 1.22, "HSE06-D3(BJ)": 1.53}, "band_edges_from_the_vacuum_eV": {"r²SCAN+rVV10": {"highest_filled": -5.12, "lowest_empty": -3.9}, "HSE06-D3(BJ)": {"highest_filled": -5.28, "lowest_empty": -3.76}}, "dipole_e_Å": 0.16}, {"state": "the leaving gas", "is": "a molecule of H₂", "lengths_Å": {"H158–H159": 0.74}, "stiff_vibrations_per_cm": [4431], "bonded_neighbours_Å": {"H158": "H159 0.74", "H159": "H158 0.74"}, "loewdin_charges_e": {"H158": 0.04, "H159": 0.04, "mean of all atoms": 0.04}, "homo_lumo_gap_eV": {"r²SCAN+rVV10": 10.91, "HSE06-D3(BJ)": 11.49}}]}, "structures": {"about": "Positions in Å of the reacting groups and the atoms that hold them, with the vacuum along +z. The slab is periodic in its plane, so two bonded atoms may be printed a cell apart. The minima and saddles are r²SCAN+rVV10's.", "the path's start": "Si11 8.34 7.69 15.00; Sb12 10.97 7.69 15.43; Si15 8.42 11.53 14.98; Si16 10.83 11.55 14.97; Si23 7.80 5.76 13.77; Si27 7.80 9.61 13.77; Si31 7.80 13.45 13.77; H158 7.70 7.70 16.35; H159 7.88 11.53 16.38", "the saddle": "Si11 8.36 7.74 14.94; Sb12 10.98 7.69 15.43; Si15 8.42 11.49 14.95; Si16 10.82 11.54 14.97; Si23 7.79 5.77 13.80; Si27 7.78 9.63 13.70; Si31 7.79 13.44 13.79; H158 8.00 9.20 16.64; H159 8.03 10.01 16.63", "the path's end": "Si11 8.36 7.67 14.95; Sb12 10.97 7.68 15.44; Si15 8.43 11.55 14.93; Si16 10.83 11.55 14.97; Si23 7.79 5.75 13.76; Si27 7.77 9.62 13.79; Si31 7.79 13.47 13.75; H158 8.04 9.27 17.63; H159 8.08 10.02 17.55"}, "run_times": ["relaxations with the learned potential PET-MAD and D3(BJ) (159 atoms): 35 s on 8 vCPUs (AMD EPYC).", "search for the step's paths with the learned potential PET-MAD and D3(BJ) (159 atoms): 923 s on 16 vCPUs (AMD EPYC).", "r²SCAN+rVV10 relaxation in our DFT code, with the learned potential PET-MAD choosing the steps, 4 runs (157 to 159 atoms): 79 to 740 s each on 16 vCPUs (AMD EPYC, Intel Xeon).", "r²SCAN+rVV10 single point in our DFT code, with a search for lower electronic states, 8 runs (157 to 159 atoms): 134 to 440 s each on 16 vCPUs (AMD EPYC).", "r²SCAN+rVV10 search for saddles and their ends in our DFT code, with the learned potential PET-MAD choosing the steps (159 atoms): 1,188 s on 16 vCPUs (AMD EPYC).", "r²SCAN+rVV10 relaxation of a molecule in our DFT code, with the learned potential PET-MAD choosing the steps (2 atoms): 26 s on 8 vCPUs (AMD EPYC).", "r²SCAN+rVV10 single point of a molecule in our DFT code, with a search for lower electronic states (2 atoms): 28 s on 8 vCPUs (AMD EPYC).", "rev-vdW-DF2 single point of a molecule in our DFT code, with a search for lower electronic states (2 atoms): 14 s on 8 vCPUs (Intel Xeon).", "RPBE single point of a molecule in our DFT code, with a search for lower electronic states (2 atoms): 9 s on 8 vCPUs (Intel Xeon).", "HSE06-D3(BJ) single point of a molecule in our DFT code, with a search for lower electronic states (2 atoms): 12 s on 8 vCPUs (Intel Xeon).", "ωB97M-V single point of a molecule in our DFT code, with a search for lower electronic states (2 atoms): 38 s on 8 vCPUs (Intel Xeon).", "rev-vdW-DF2 single point in our DFT code, with a search for lower electronic states (159 atoms): 93 s on 16 vCPUs (AMD EPYC).", "RPBE single point in our DFT code, with a search for lower electronic states (159 atoms): 79 s on 16 vCPUs (AMD EPYC).", "HSE06-D3(BJ) single point in our DFT code, with a search for lower electronic states (159 atoms): 19 s on one H200.", "ωB97M-V single point in our DFT code, with a search for lower electronic states (159 atoms): 67 s on one H200.", "rev-vdW-DF2 single points on 3 structures in our DFT code, with a search for lower electronic states (159 atoms): 583 s on 16 vCPUs (AMD EPYC).", "RPBE single points on 3 structures in our DFT code, with a search for lower electronic states (159 atoms): 459 s on 16 vCPUs (AMD EPYC).", "HSE06-D3(BJ) single points on 3 structures in our DFT code, with a search for lower electronic states (159 atoms): 82 s on one H200.", "ωB97M-V single points on 3 structures in our DFT code, with a search for lower electronic states (159 atoms): 341 s on one H200.", "r²SCAN+rVV10 force constants by finite differences in our DFT code, 4 runs (157 to 159 atoms): 841 to 5,281 s each on 16 vCPUs (AMD EPYC, Intel Xeon).", "r²SCAN+rVV10 force constants by finite differences in our DFT code (2 atoms): 31 s on 8 vCPUs (Intel Xeon)."]}